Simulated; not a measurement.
{"formula": "Ni3Si", "space_group": "Pm-3m", "property": "relaxed structure and ground state", "method": {"name": "r²SCAN+D3", "program": "dft", "in_general": "The crystal is relaxed with density functional theory in a plane-wave PAW code, using r²SCAN+D3, with spin. That is r²SCAN, a meta-GGA functional, with the D3(BJ) correction for dispersion forces. DFT starts from a learned potential's guess (PET-MAD or PET-OMat) where that lies near the starting structure, and from the starting structure too where the guess goes far. A few collinear magnetic orders are tried wherever a moment survives, and the relaxation keeps the starting symmetry unless such an order lowers it. All this is at 0 K, for perfectly ordered crystals, without zero-point energy, spin–orbit coupling or a Hubbard U. D3 adds an attraction between pairs of atoms, whose strength goes by their elements and their numbers of neighbours. It is used with Becke–Johnson damping and without its three-body term. D4 has one, but its pair terms differ too, since they depend on charges and have other fitted numbers. In the binding between layers, chains or molecules, that difference outweighed the triples in about half of 38 crystals that we compared. For some elements the pairs' strength can change abruptly with the number of neighbours, which put steps of up to 75 meV per atom in the energies of their measured crystals as we scaled the cells. Such steps turned up with Cr, Mn, Fe, Co, Ni, Ge, Mo, Tc, Ru, Pd, In, Sn, W, Re, Tl and Pb, though seldom with some of them."}, "notes": ["The dispersion term of r²SCAN+D3 can change abruptly with an atom's number of neighbours. As we scaled measured crystals' cells, this put steps of up to 15 meV per atom in the energies of some with Ni. We didn't check this crystal or its elements' references for such a step. One could make its cell and energy wrong."], "structure": {"cell": {"a": 3.447}, "sites": [["Ni", "3c", 0, 0.5, 0.5], ["Si", "1a", 0, 0, 0]], "relaxed_in": "r²SCAN+D3", "starting_structure": "a calculated one from the Materials Project", "before_relaxation": {"space_group": "Pm-3m", "cell": {"a": 3.464}, "sites": [["Ni", "3c", 0, 0.5, 0.5], ["Si", "1a", 0, 0, 0]]}}, "values": {"volume_Å3_per_atom": 10.24, "density_g_per_cm3": 8.28, "formation_energy_eV_per_atom": -0.472, "band_gap_eV": 0.0, "magnetic_order": "none"}, "notes_on_the_results": {"notes": ["Relaxed Ni₃Si: space group Pm-3m, 4 atoms in the primitive cell, 10.24 Å³ per atom, 8.28 g/cm³", "Neighbours: Ni has 8 Ni at 2.44 Å and 4 Si at 2.44 Å [cuboctahedron]. Si has 12 Ni at 2.44 Å [cuboctahedron]. The shortest Si–Si distance is 3.45 Å.", "Formation energy: −0.472 eV per atom, from ferromagnetic fcc Ni (space group Fm-3m) and Si (space group Fd-3m).", "Magnetism: no moments. No lower state came from starting with parallel spins. The first, coarse run had moments, which died in the relaxation.", "Band gap (r²SCAN+D3): none, so it is a metal. The density of states at the Fermi level, averaged over about 0.1 eV, is 0.50 per eV per atom."]}, "run_times": {"this_calculation": ["r²SCAN+D3 single point, 4 runs (4 atoms): from 2 s (686 k-points, light settings) to 10 s (686 k-points, spin-polarised, light settings) on 4 vCPUs, summing to 23 s.", "r²SCAN+D3 relaxation, 2 runs (4 atoms): 27 s (5,324 k-points, 4 steps) and 37 s (864 k-points, spin-polarised, 7 steps) on 4 vCPUs.", "r²SCAN+D3 single point with band energies (4 atoms, 1,024 k-points, bands at 190 k-points): 6 s on 4 vCPUs (Intel Xeon).", "s-dftd3, D3 dispersion energies at several volumes (4 atoms): 1 s on 4 vCPUs (AMD EPYC).", "Together these used 6.3 vCPU-minutes."]}}